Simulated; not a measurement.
{"material": "amorphous HfTiO₄ on InAlAs₂", "family": "amorphous insulators on silicon, germanium and other cubic channels", "design": {"channel": "InAlAs2", "host": "Ti", "guest": "Hf", "share": 0.5, "nitrogen": 0}, "what": "one periodic stack of amorphous HfTiO₄ and InAlAs₂(001), with two interfaces", "formula": "Al24Hf23In24Ti23As40O104", "method": "A stack is periodic, with two abrupt interfaces on InAlAs₂(001), and has no native oxide, interlayer, hydrogen or fixed charge. Both of the channel's faces end in Al and In. The insulator has just enough extra anions to take the electrons of the faces' cut bonds. The channel is an unstrained, ordered cell of eight atoms, and not a random alloy. The insulator was melted and quenched between the faces by the learned potential PET-MAD, with every mass set to 25 u, under restraints that keep the channel whole, its back bonds free of anions, the anions apart and the film unpolarised. Then r²SCAN relaxed it for up to about eight steps at one k-point, with the channel's inner planes held, and lined up the two sides by the potentials at their atoms. The insulator's edges are medians over 6 cells of the glass alone, which PET-MAD quenched and r²SCAN relaxed. They are from PBE0 with 1/ε∞ of exact exchange, in one snapshot of PET-MAD's zero-point and 300 K vibrations. The channel's edges are HSE06's at r²SCAN's lattice, with the valence edge raised as spin–orbit coupling raises r²SCAN's. The code is our DFT code, but for the channel's lattice and spin–orbit shift and the glass's ε∞, which are VASP's.", "check_against_measurements": {"summary": "This method failed its check, against internal photoemission from one group on 12 channels and photoemission from seven groups on silicon. Between channels, a change in the insulator's conduction edge over the channel's valence edge was 0.68 eV off (root mean square), where 0.5 was allowed and predicting no change gives 0.70. A change of insulator was 0.69 eV off for electrons, against 0.64, and 0.87 for holes, against 0.92. Without silica, both were about twice as far off as predicting no change. Against internal photoemission, the conduction edges of insulators other than silica lay 0.5 eV too low on silicon, on average, and 0.5 eV too high on germanium. Barriers for holes were 0.7 eV too high on average, and Al₂O₃'s and HfO₂'s on silicon 0.9 to 2.3 eV too high. Nine of the alloy channels weren't compared, SiGe among them. The channel's gap, which the barrier for electrons subtracts, is unchecked, as are the density, the permittivity and the bonds.", "properties": {}}, "caveats": ["The potential feels no long-range field, and it sets where the ions near the interface end up, and so the interface's dipole. Melting eight pairs again in r²SCAN moved their mean barriers by up to 0.7 eV, and the standard errors leave that out.", "A stack has a gap if r²SCAN gives it over 0.3 eV at its one k-point. The others are averaged in, and the mean is unsound if they are the majority.", "By our own rule, a cell is partly crystallised if its cations' strongest Bragg peak is over half a perfect crystal's. Glassy ones have 0.15 to 0.4 of it, and some lie between.", "The hybrid's gaps of these glasses can miss those of real films by about 2 eV either way. Silica's is 9.9 eV against a measured 8.9 (Afanas'ev and Stesmans, 2000)."], "this_stack": {"electron_barrier_ev": 1.048, "hole_barrier_ev": 2.721, "r2scan_gap_at_one_k_point_ev": 1.623}, "mean_of_all_stacks": {"electron_barrier_ev": 0.776, "hole_barrier_ev": 2.992, "percent_with_a_gap": 100.0}, "partly_crystallised": false, "strongest_bragg_peak_of_the_cations": 0.265, "mean_atom_of_the_channel_faces": {"bonds_to_insulator_anions": 2.062, "bonds_to_insulator_cations": 0.25, "bonds_along_the_face": 0.0, "share_with_under_four_bonds": 0.062}, "largest_force_left_ev_angstrom": 0.117, "quench_ps": 13.8, "structure_from_learned_potential": {"lattice_angstrom": [[11.771, 0.0, 0.0], [0.0, 11.771, 0.0], [0.0, 0.0, 31.447]], "sites_fractional": [["Al", 0.9644, 0.994, 0.4735], ["In", 0.301, 0.2863, 0.4619], ["Al", 0.0384, 0.5069, 0.4722], ["In", 0.2324, 0.7506, 0.4659], ["Al", 0.4325, 0.9846, 0.5042], ["In", 0.7427, 0.2595, 0.4647], ["Al", 0.4795, 0.508, 0.4632], ["In", 0.7664, 0.7681, 0.4512], ["As", 0.1202, 0.3673, 0.4232], ["As", 0.4077, 0.1144, 0.4305], ["As", 0.1034, 0.8898, 0.4235], ["As", 0.3799, 0.642, 0.4174], ["As", 0.6113, 0.3907, 0.419], ["As", 0.8805, 0.1305, 0.422], ["As", 0.6046, 0.8874, 0.4214], ["As", 0.9028, 0.6156, 0.4221], ["Al", 0.0006, 0.2487, 0.3747], ["In", 0.2556, 0.0074, 0.3785], ["Al", 0.0046, 0.753, 0.3749], ["In", 0.2499, 0.503, 0.3743], ["Al", 0.5037, 0.2479, 0.3762], ["In", 0.7465, 0.998, 0.3742], ["Al", 0.5075, 0.7582, 0.3734], ["In", 0.7559, 0.5064, 0.3736], ["As", 0.1142, 0.125, 0.3275], ["As", 0.3858, 0.375, 0.3275], ["As", 0.1142, 0.625, 0.3275], ["As", 0.3858, 0.875, 0.3275], ["As", 0.6142, 0.125, 0.3275], ["As", 0.8858, 0.375, 0.3275], ["As", 0.6142, 0.625, 0.3275], ["As", 0.8858, 0.875, 0.3275], ["Al", 0.0, 0.0, 0.2807], ["In", 0.25, 0.25, 0.2807], ["Al", 0.0, 0.5, 0.2807], ["In", 0.25, 0.75, 0.2807], ["Al", 0.5, 0.0, 0.2807], ["In", 0.75, 0.25, 0.2807], ["Al", 0.5, 0.5, 0.2807], ["In", 0.75, 0.75, 0.2807], ["As", 0.1142, 0.375, 0.2339], ["As", 0.3858, 0.125, 0.2339], ["As", 0.1142, 0.875, 0.2339], ["As", 0.3858, 0.625, 0.2339], ["As", 0.6142, 0.375, 0.2339], ["As", 0.8858, 0.125, 0.2339], ["As", 0.6142, 0.875, 0.2339], ["As", 0.8858, 0.625, 0.2339], ["Al", 0.0, 0.25, 0.1872], ["In", 0.25, 0.0, 0.1872], ["Al", 0.0, 0.75, 0.1872], ["In", 0.25, 0.5, 0.1872], ["Al", 0.5, 0.25, 0.1872], ["In", 0.75, 0.0, 0.1872], ["Al", 0.5, 0.75, 0.1872], ["In", 0.75, 0.5, 0.1872], ["As", 0.1142, 0.125, 0.1404], ["As", 0.3858, 0.375, 0.1404], ["As", 0.1142, 0.625, 0.1404], ["As", 0.3858, 0.875, 0.1404], ["As", 0.6142, 0.125, 0.1404], ["As", 0.8858, 0.375, 0.1404], ["As", 0.6142, 0.625, 0.1404], ["As", 0.8858, 0.875, 0.1404], ["Al", 0.0001, 0.9956, 0.0936], ["In", 0.256, 0.2448, 0.0921], ["Al", 0.0035, 0.494, 0.0942], ["In", 0.2551, 0.7445, 0.0925], ["Al", 0.5032, 0.9966, 0.0918], ["In", 0.752, 0.2485, 0.0951], ["Al", 0.4982, 0.5006, 0.096], ["In", 0.7454, 0.7577, 0.0929], ["As", 0.115, 0.3691, 0.0458], ["As", 0.4048, 0.1295, 0.0453], ["As", 0.1093, 0.8626, 0.0472], ["As", 0.3958, 0.6179, 0.0456], ["As", 0.6139, 0.3773, 0.0524], ["As", 0.8749, 0.1151, 0.0492], ["As", 0.6148, 0.8733, 0.0401], ["As", 0.8796, 0.6186, 0.0523], ["Al", 0.0078, 0.2211, 0.0064], ["In", 0.2464, 0.0085, 0.0126], ["Al", 0.0172, 0.7038, 0.0059], ["In", 0.2601, 0.4893, 0.001], ["Al", 0.5388, 0.2623, 0.995], ["In", 0.7497, 0.0049, 0.9926], ["Al", 0.511, 0.7324, 0.994], ["In", 0.73, 0.5137, 0.0055], ["Ti", 0.9567, 0.6124, 0.7367], ["Hf", 0.8761, 0.3576, 0.7014], ["Ti", 0.8831, 0.8974, 0.6315], ["O", 0.408, 0.3293, 0.9741], ["Hf", 0.4903, 0.8245, 0.8471], ["O", 0.1812, 0.5407, 0.8669], ["O", 0.9925, 0.8485, 0.6652], ["O", 0.8095, 0.1939, 0.6939], ["O", 0.0312, 0.4413, 0.9163], ["O", 0.5766, 0.4038, 0.5678], ["Ti", 0.8961, 0.3524, 0.9232], ["O", 0.3641, 0.7089, 0.8799], ["Ti", 0.6807, 0.2655, 0.5557], ["O", 0.3847, 0.4187, 0.492], ["O", 0.6743, 0.1558, 0.8112], ["O", 0.5038, 0.0509, 0.5448], ["O", 0.207, 0.8594, 0.7415], ["Ti", 0.4433, 0.5949, 0.7758], ["O", 0.1523, 0.6913, 0.6126], ["Ti", 0.6517, 0.2001, 0.9177], ["O", 0.9694, 0.6712, 0.8776], ["O", 0.091, 0.6884, 0.712], ["O", 0.8798, 0.1148, 0.8288], ["O", 0.4251, 0.4186, 0.7578], ["O", 0.0268, 0.4599, 0.7251], ["Ti", 0.3466, 0.3473, 0.6313], ["O", 0.6124, 0.2369, 0.5067], ["O", 0.009, 0.902, 0.7981], ["O", 0.5217, 0.5846, 0.5075], ["Hf", 0.028, 0.4104, 0.7878], ["O", 0.4962, 0.515, 0.9055], ["O", 0.5767, 0.0688, 0.6363], ["O", 0.8632, 0.8929, 0.4884], ["Hf", 0.4253, 0.4912, 0.5544], ["Hf", 0.0899, 0.575, 0.6532], ["O", 0.1786, 0.7855, 0.5298], ["O", 0.8735, 0.9343, 0.9539], ["O", 0.2059, 0.2646, 0.9326], ["O", 0.6954, 0.0581, 0.8999], ["O", 0.6811, 0.382, 0.7966], ["O", 0.7776, 0.2805, 0.8889], ["Ti", 0.463, 0.3571, 0.9218], ["O", 0.6901, 0.7644, 0.7208], ["Hf", 0.3524, 0.3545, 0.81], ["O", 0.7582, 0.5502, 0.8908], ["O", 0.9441, 0.061, 0.6376], ["O", 0.0539, 0.9875, 0.8918], ["Ti", 0.9476, 0.1026, 0.692], ["O", 0.1781, 0.3536, 0.8114], ["O", 0.0964, 0.034, 0.7144], ["O", 0.6336, 0.1474, 0.9758], ["O", 0.6939, 0.3864, 0.6931], ["O", 0.2534, 0.5928, 0.6728], ["O", 0.0246, 0.2426, 0.6936], ["O", 0.4838, 0.6578, 0.5823], ["O", 0.9909, 0.5744, 0.7942], ["Ti", 0.3349, 0.5599, 0.8809], ["O", 0.5141, 0.2258, 0.8951], ["O", 0.3508, 0.337, 0.577], ["O", 0.7992, 0.6766, 0.8187], ["Ti", 0.0983, 0.2855, 0.6413], ["Hf", 0.5895, 0.382, 0.7455], ["O", 0.601, 0.7432, 0.8851], ["O", 0.5711, 0.5623, 0.7371], ["O", 0.0822, 0.2025, 0.8694], ["O", 0.961, 0.7183, 0.5345], ["Hf", 0.2999, 0.8505, 0.9194], ["O", 0.2397, 0.2312, 0.6479], ["Ti", 0.2299, 0.0153, 0.7487], ["Ti", 0.0047, 0.074, 0.5734], ["O", 0.7269, 0.7214, 0.5155], ["O", 0.9074, 0.7585, 0.7495], ["Ti", 0.2624, 0.715, 0.7113], ["Ti", 0.8368, 0.6092, 0.6224], ["Hf", 0.634, 0.191, 0.6706], ["O", 0.4969, 0.3098, 0.6555], ["O", 0.8337, 0.4181, 0.9653], ["O", 0.5666, 0.9654, 0.8225], ["O", 0.7584, 0.9233, 0.6624], ["O", 0.781, 0.4861, 0.5929], ["Hf", 0.0985, 0.6117, 0.9233], ["Hf", 0.9578, 0.8471, 0.913], ["Ti", 0.6119, 0.0166, 0.5821], ["Ti", 0.8461, 0.8079, 0.5416], ["O", 0.1437, 0.7785, 0.9158], ["O", 0.8179, 0.3182, 0.5334], ["Hf", 0.1601, 0.3555, 0.8837], ["O", 0.4341, 0.2153, 0.8063], ["O", 0.4282, 0.4963, 0.6257], ["Ti", 0.2352, 0.9081, 0.5592], ["Hf", 0.5243, 0.0943, 0.7759], ["O", 0.1089, 0.1175, 0.9952], ["Hf", 0.5626, 0.7444, 0.5365], ["O", 0.1745, 0.0726, 0.7973], ["O", 0.2417, 0.9999, 0.9446], ["O", 0.0098, 0.075, 0.5163], ["O", 0.3368, 0.3711, 0.8762], ["O", 0.4106, 0.8014, 0.9632], ["Ti", 0.8756, 0.5776, 0.8495], ["O", 0.9182, 0.4096, 0.8415], ["Hf", 0.9259, 0.396, 0.5748], ["O", 0.142, 0.6047, 0.4851], ["Ti", 0.6973, 0.6189, 0.7106], ["O", 0.8318, 0.7534, 0.6033], ["Ti", 0.8705, 0.8153, 0.8068], ["O", 0.0129, 0.4686, 0.5255], ["O", 0.3716, 0.923, 0.8711], ["O", 0.904, 0.9407, 0.5732], ["O", 0.5649, 0.2197, 0.7314], ["Hf", 0.7314, 0.0139, 0.8408], ["O", 0.3656, 0.7676, 0.6757], ["O", 0.9672, 0.2309, 0.9512], ["O", 0.7622, 0.9053, 0.7877], ["O", 0.619, 0.6397, 0.9697], ["O", 0.9597, 0.7141, 0.955], ["O", 0.6929, 0.2841, 0.6201], ["O", 0.9408, 0.3882, 0.6439], ["O", 0.4882, 0.7297, 0.7962], ["O", 0.4631, 0.8394, 0.5018], ["Ti", 0.6243, 0.6092, 0.9097], ["Hf", 0.7968, 0.2777, 0.8209], ["Ti", 0.7379, 0.9168, 0.7212], ["O", 0.8896, 0.9842, 0.7261], ["O", 0.1665, 0.4245, 0.6341], ["O", 0.8161, 0.5317, 0.7347], ["O", 0.132, 0.0053, 0.5868], ["O", 0.3795, 0.04, 0.7485], ["O", 0.276, 0.5755, 0.5632], ["Hf", 0.0366, 0.0501, 0.8329], ["O", 0.6309, 0.0173, 0.729], ["O", 0.2888, 0.9911, 0.5159], ["Hf", 0.033, 0.8676, 0.7266], ["O", 0.3352, 0.8374, 0.5922], ["O", 0.6464, 0.8678, 0.5699], ["Hf", 0.108, 0.6307, 0.5506], ["O", 0.1224, 0.6099, 0.9888], ["O", 0.4065, 0.5215, 0.8266], ["Hf", 0.1205, 0.1226, 0.9304], ["O", 0.7225, 0.1152, 0.5673], ["O", 0.0229, 0.2428, 0.5888], ["O", 0.9038, 0.3043, 0.7681], ["O", 0.9186, 0.6148, 0.6724], ["Hf", 0.6091, 0.4359, 0.6287], ["O", 0.9881, 0.5607, 0.5969], ["O", 0.3092, 0.6329, 0.7564], ["O", 0.2678, 0.5329, 0.9363], ["O", 0.8532, 0.884, 0.8623], ["O", 0.6858, 0.5927, 0.6526], ["Hf", 0.3364, 0.6793, 0.6191], ["O", 0.6072, 0.3452, 0.9495]]}, "structure_after_r2scan": {"lattice_angstrom": [[11.771, 0.0, 0.0], [0.0, 11.771, 0.0], [0.0, 0.0, 31.447]], "sites_fractional": [["Al", 0.9666, 0.9954, 0.4713], ["In", 0.2982, 0.2862, 0.4632], ["Al", 0.0362, 0.5086, 0.4706], ["In", 0.2356, 0.751, 0.466], ["Al", 0.4211, 0.9872, 0.5024], ["In", 0.7425, 0.2612, 0.4655], ["Al", 0.4798, 0.5091, 0.4618], ["In", 0.7646, 0.7677, 0.4502], ["As", 0.119, 0.3653, 0.4233], ["As", 0.4045, 0.1167, 0.43], ["As", 0.1056, 0.8881, 0.4231], ["As", 0.3792, 0.6421, 0.4167], ["As", 0.6126, 0.3903, 0.419], ["As", 0.8783, 0.1324, 0.4216], ["As", 0.6031, 0.8864, 0.4213], ["As", 0.9014, 0.6173, 0.4215], ["Al", 0.9997, 0.2485, 0.3744], ["In", 0.255, 0.0075, 0.3783], ["Al", 0.005, 0.7534, 0.3747], ["In", 0.2486, 0.5013, 0.3745], ["Al", 0.5039, 0.2489, 0.3761], ["In", 0.7457, 0.9976, 0.3744], ["Al", 0.5075, 0.7576, 0.3728], ["In", 0.756, 0.5064, 0.3733], ["As", 0.1142, 0.125, 0.3275], ["As", 0.3858, 0.375, 0.3275], ["As", 0.1142, 0.625, 0.3275], ["As", 0.3858, 0.875, 0.3275], ["As", 0.6142, 0.125, 0.3275], ["As", 0.8858, 0.375, 0.3275], ["As", 0.6142, 0.625, 0.3275], ["As", 0.8858, 0.875, 0.3275], ["Al", 0.0, 0.0, 0.2807], ["In", 0.25, 0.25, 0.2807], ["Al", 0.0, 0.5, 0.2807], ["In", 0.25, 0.75, 0.2807], ["Al", 0.5, 0.0, 0.2807], ["In", 0.75, 0.25, 0.2807], ["Al", 0.5, 0.5, 0.2807], ["In", 0.75, 0.75, 0.2807], ["As", 0.1142, 0.375, 0.2339], ["As", 0.3858, 0.125, 0.2339], ["As", 0.1142, 0.875, 0.2339], ["As", 0.3858, 0.625, 0.2339], ["As", 0.6142, 0.375, 0.2339], ["As", 0.8858, 0.125, 0.2339], ["As", 0.6142, 0.875, 0.2339], ["As", 0.8858, 0.625, 0.2339], ["Al", 0.0, 0.25, 0.1872], ["In", 0.25, 0.0, 0.1872], ["Al", 0.0, 0.75, 0.1872], ["In", 0.25, 0.5, 0.1872], ["Al", 0.5, 0.25, 0.1872], ["In", 0.75, 0.0, 0.1872], ["Al", 0.5, 0.75, 0.1872], ["In", 0.75, 0.5, 0.1872], ["As", 0.1142, 0.125, 0.1404], ["As", 0.3858, 0.375, 0.1404], ["As", 0.1142, 0.625, 0.1404], ["As", 0.3858, 0.875, 0.1404], ["As", 0.6142, 0.125, 0.1404], ["As", 0.8858, 0.375, 0.1404], ["As", 0.6142, 0.625, 0.1404], ["As", 0.8858, 0.875, 0.1404], ["Al", 0.9986, 0.9968, 0.0931], ["In", 0.2545, 0.2467, 0.092], ["Al", 0.0015, 0.4957, 0.0939], ["In", 0.2532, 0.7465, 0.0923], ["Al", 0.5012, 0.9986, 0.0914], ["In", 0.75, 0.2504, 0.095], ["Al", 0.4971, 0.5013, 0.0951], ["In", 0.7431, 0.7593, 0.0932], ["As", 0.1118, 0.3695, 0.045], ["As", 0.404, 0.1334, 0.0444], ["As", 0.1095, 0.8654, 0.0457], ["As", 0.3925, 0.6195, 0.0448], ["As", 0.613, 0.3785, 0.0506], ["As", 0.8714, 0.1159, 0.0485], ["As", 0.6121, 0.8745, 0.0395], ["As", 0.8785, 0.6225, 0.0518], ["Al", 0.0042, 0.2215, 0.0057], ["In", 0.2455, 0.0135, 0.0111], ["Al", 0.0139, 0.7087, 0.0046], ["In", 0.2535, 0.4937, 0.0002], ["Al", 0.5366, 0.265, 0.9929], ["In", 0.7451, 0.0075, 0.9918], ["Al", 0.5065, 0.735, 0.9934], ["In", 0.7287, 0.519, 0.0052], ["Ti", 0.949, 0.6171, 0.7345], ["Hf", 0.8682, 0.3606, 0.6994], ["Ti", 0.8753, 0.902, 0.6288], ["O", 0.4055, 0.3282, 0.9716], ["Hf", 0.4846, 0.8276, 0.8459], ["O", 0.175, 0.5448, 0.8652], ["O", 0.9852, 0.8546, 0.6626], ["O", 0.8024, 0.1967, 0.6916], ["O", 0.0243, 0.4434, 0.9141], ["O", 0.572, 0.4055, 0.567], ["Ti", 0.8915, 0.3533, 0.9224], ["O", 0.359, 0.7124, 0.8781], ["Ti", 0.6729, 0.2643, 0.5553], ["O", 0.385, 0.4208, 0.4909], ["O", 0.6686, 0.1591, 0.8077], ["O", 0.4887, 0.0563, 0.5432], ["O", 0.1987, 0.8642, 0.7395], ["Ti", 0.435, 0.5994, 0.7743], ["O", 0.1476, 0.6922, 0.6109], ["Ti", 0.6472, 0.2027, 0.9155], ["O", 0.9612, 0.6741, 0.8761], ["O", 0.0833, 0.6942, 0.71], ["O", 0.8733, 0.1202, 0.8263], ["O", 0.4158, 0.4239, 0.7559], ["O", 0.0182, 0.4643, 0.7226], ["Ti", 0.3413, 0.3516, 0.6299], ["O", 0.6068, 0.2376, 0.5059], ["O", 0.0011, 0.9071, 0.7954], ["O", 0.5198, 0.5882, 0.5059], ["Hf", 0.0204, 0.4161, 0.7856], ["O", 0.4895, 0.5191, 0.9041], ["O", 0.5574, 0.0746, 0.636], ["O", 0.8651, 0.8937, 0.4857], ["Hf", 0.4225, 0.4948, 0.5526], ["Hf", 0.0828, 0.5778, 0.6519], ["O", 0.1717, 0.7865, 0.529], ["O", 0.8669, 0.9397, 0.951], ["O", 0.1999, 0.2671, 0.9308], ["O", 0.6878, 0.0609, 0.8967], ["O", 0.6714, 0.3849, 0.795], ["O", 0.774, 0.2832, 0.8869], ["Ti", 0.46, 0.3598, 0.9197], ["O", 0.6817, 0.7724, 0.7173], ["Hf", 0.3446, 0.3594, 0.8084], ["O", 0.7489, 0.5554, 0.8888], ["O", 0.9375, 0.066, 0.6348], ["O", 0.0497, 0.9895, 0.89], ["Ti", 0.94, 0.1068, 0.6894], ["O", 0.1704, 0.359, 0.8094], ["O", 0.089, 0.0386, 0.7121], ["O", 0.6295, 0.1498, 0.9734], ["O", 0.6868, 0.3888, 0.6922], ["O", 0.2458, 0.5956, 0.6718], ["O", 0.0175, 0.2468, 0.6915], ["O", 0.4785, 0.6587, 0.5805], ["O", 0.9839, 0.5797, 0.7915], ["Ti", 0.3281, 0.5634, 0.8797], ["O", 0.5111, 0.2299, 0.8919], ["O", 0.3465, 0.3397, 0.5757], ["O", 0.7925, 0.6806, 0.8164], ["Ti", 0.0938, 0.2886, 0.6398], ["Hf", 0.5805, 0.3867, 0.7438], ["O", 0.5955, 0.7485, 0.8842], ["O", 0.5626, 0.5673, 0.7353], ["O", 0.0747, 0.2057, 0.8677], ["O", 0.9578, 0.7151, 0.5313], ["Hf", 0.2957, 0.8529, 0.9184], ["O", 0.2347, 0.2354, 0.6467], ["Ti", 0.2216, 0.0198, 0.7468], ["Ti", 0.0032, 0.0777, 0.5718], ["O", 0.7207, 0.7326, 0.5153], ["O", 0.8997, 0.7636, 0.7469], ["Ti", 0.2546, 0.7193, 0.7098], ["Ti", 0.831, 0.6128, 0.6202], ["Hf", 0.6241, 0.1917, 0.6701], ["O", 0.4903, 0.3147, 0.6544], ["O", 0.8277, 0.4224, 0.9633], ["O", 0.5603, 0.9683, 0.8199], ["O", 0.7508, 0.9333, 0.6595], ["O", 0.7756, 0.4892, 0.591], ["Hf", 0.0917, 0.6149, 0.9219], ["Hf", 0.9519, 0.8509, 0.9112], ["Ti", 0.5921, 0.0196, 0.5823], ["Ti", 0.8483, 0.8098, 0.5386], ["O", 0.1394, 0.7806, 0.9138], ["O", 0.8126, 0.3153, 0.5333], ["Hf", 0.1542, 0.3579, 0.8822], ["O", 0.4277, 0.2207, 0.8043], ["O", 0.4216, 0.5003, 0.6246], ["Ti", 0.228, 0.9093, 0.5582], ["Hf", 0.5161, 0.0994, 0.7743], ["O", 0.1046, 0.1185, 0.9934], ["Hf", 0.5537, 0.7498, 0.5352], ["O", 0.1667, 0.0755, 0.7958], ["O", 0.2383, 0.0034, 0.9428], ["O", 0.0098, 0.0756, 0.5149], ["O", 0.331, 0.3745, 0.8744], ["O", 0.4073, 0.8032, 0.9616], ["Ti", 0.8666, 0.5814, 0.8483], ["O", 0.9101, 0.4157, 0.8385], ["Hf", 0.9203, 0.3984, 0.5732], ["O", 0.1412, 0.6048, 0.4839], ["Ti", 0.688, 0.6257, 0.7088], ["O", 0.826, 0.758, 0.6006], ["Ti", 0.8638, 0.8195, 0.8046], ["O", 0.009, 0.4693, 0.524], ["O", 0.3674, 0.9265, 0.8702], ["O", 0.9025, 0.9432, 0.5707], ["O", 0.5538, 0.225, 0.73], ["Hf", 0.7247, 0.0181, 0.8378], ["O", 0.3579, 0.7709, 0.6742], ["O", 0.9619, 0.2323, 0.9505], ["O", 0.7557, 0.9093, 0.7848], ["O", 0.6146, 0.6425, 0.9686], ["O", 0.9555, 0.7188, 0.9537], ["O", 0.6857, 0.2852, 0.6195], ["O", 0.9331, 0.3919, 0.6421], ["O", 0.4808, 0.7338, 0.7947], ["O", 0.4512, 0.8412, 0.4997], ["Ti", 0.6166, 0.6139, 0.9091], ["Hf", 0.7896, 0.2824, 0.8187], ["Ti", 0.7302, 0.9242, 0.7184], ["O", 0.8826, 0.9886, 0.7239], ["O", 0.16, 0.4281, 0.6322], ["O", 0.8072, 0.5399, 0.7322], ["O", 0.1286, 0.0088, 0.5868], ["O", 0.3709, 0.0457, 0.7464], ["O", 0.2726, 0.5776, 0.5613], ["Hf", 0.0289, 0.0538, 0.8317], ["O", 0.6238, 0.0263, 0.7257], ["O", 0.2775, 0.9914, 0.514], ["Hf", 0.0252, 0.8721, 0.7244], ["O", 0.3308, 0.8382, 0.59], ["O", 0.6244, 0.8715, 0.5715], ["Hf", 0.1048, 0.63, 0.5489], ["O", 0.1165, 0.6124, 0.9871], ["O", 0.3996, 0.5252, 0.8249], ["Hf", 0.1155, 0.1248, 0.929], ["O", 0.708, 0.1129, 0.5674], ["O", 0.0204, 0.2469, 0.5869], ["O", 0.8953, 0.3103, 0.7658], ["O", 0.9128, 0.6202, 0.6701], ["Hf", 0.6038, 0.4376, 0.6277], ["O", 0.9818, 0.5634, 0.5953], ["O", 0.3003, 0.6382, 0.7553], ["O", 0.2602, 0.5352, 0.9348], ["O", 0.8482, 0.89, 0.8597], ["O", 0.6806, 0.5946, 0.6512], ["Hf", 0.3309, 0.6806, 0.6176], ["O", 0.6037, 0.3475, 0.9471]]}, "definitions": "The barrier for holes is the channel's valence edge less the insulator's, and that for electrons is the insulator's conduction edge less the channel's. By our own rule, the glass's valence edge passes over one filled level for every 20 anions, which in oxides usually puts it 0.2 to 0.7 eV under the highest, and with nitrogen can put it further. Its conduction edge passes over up to as many empty levels that are spread over fewer than ten atoms.", "run_times": ["r²SCAN and HSE06 on the channel's crystal in our DFT code (8 atoms): 322 s on 16 vCPUs (Intel Xeon).", "melt, quench and vibrations of the glass with PET-MAD, 6 runs (102 atoms): 2,140 to 2,190 s each on 4 vCPUs (AMD EPYC).", "r²SCAN relaxation of the glass in our DFT code, 6 runs (102 atoms): 198 to 529 s each on 16 vCPUs (AMD EPYC, Intel Xeon).", "levels of the glass in our DFT code, once with HSE06 and twice with dielectric-dependent PBE0, 6 runs (102 atoms): 435 to 1,007 s each on 16 vCPUs (AMD EPYC, Intel Xeon).", "melt and quench of the insulator on the channel with PET-MAD, 10 runs (238 atoms): 1,167 to 1,710 s each on 16 vCPUs (AMD EPYC).", "r²SCAN relaxation of the stack in our DFT code, 10 runs (238 atoms): 309 to 554 s each on 16 vCPUs (AMD EPYC, Intel Xeon)."]}